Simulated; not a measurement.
{"formula": "LiCuO2", "space_group": "C2/m", "property": "lattice thermal conductivity", "of": {"temperature_K": 300}, "method": {"name": "the phonons' Boltzmann equation with three-phonon, four-phonon and isotope scattering, and wave-like tunnelling between branches, on forces from r²SCAN", "program": "The DFT code, phono3py 4.13 and FourPhonon 1.3, with our own scripts for the force constants", "known_error": "In our test of r²SCAN near 300 K on 44 crystals that are bonded in three dimensions, it lay typically 13% above single crystals' measured values and 50% above polycrystals', and one in ten was off by a factor of 2."}, "notes": ["The conductivity is a mean over directions, for the perfect lattice as it is at 0 K, whether or not that survives to this temperature.", "The force constants were fitted to the forces in 192 randomly displaced supercells, with Born charges found by perturbation theory with r²SCAN.", "The strongest bonds set the cubic forces' share, which says little of a loosely held atom.", "The carriers' medians are weighted by the heat that each mode carries, and that of the free path needn't be the product of the other two. These medians follow whichever modes still carry the heat, so more scattering can raise them.", "The carriers' speed along a direction is only its part that way, and the figures that name no direction are of the mean.", "Branches are counted from the lowest at each wavevector.", "The phonons' mesh has 3,402 wavevectors, and a listed mode's share of the heat is that of all its equivalent wavevectors together. The modes nearest Γ also stand for the longer waves that the mesh misses, so their shares, and those of the lowest frequencies, depend on the mesh. The four-phonon rates are sampled at random, so the lifetime and share of a mode that is scattered mostly that way can be far off.", "Tunnelling between branches is in the conductivity, and is left out of the shares of the heat and of the medians.", "The grains' walls are taken to scatter every phonon. The values by axis within one grain include tunnelling.", "The crystal is taken as perfectly ordered, and any mixing of its elements on one kind of site, as in a solid solution, would usually lower the conductivity, and greatly if their masses differ widely.", "Wavevectors q are in the reciprocal axes of the conventional cell.", "The remaining notes are on the crystal's structure and ground state.", "A real form can lie above another if it is made at high pressure or temperature. DFT can also misrank two forms, as r²SCAN puts rutile above anatase, and hcp Co above bcc.", "In our tests on oxides and fluorides of Cu or Ag that is beyond divalent, the gap in r²SCAN was typically 45 to 65% narrower than HSE06's, which may itself be too wide."], "structure": {"cell": {"a": 5.722, "b": 2.693, "c": 5.53, "beta": 119.25}, "sites": [["Li", "2a", 0, 0, 0], ["Cu", "2c", 0, 0, 0.5], ["O", "4i", 0.4238, 0, 0.2493]], "relaxed_in": "r²SCAN", "starting_structure": "a calculated one from the Materials Project"}, "values": {"conductivity_W_per_m_K": 16, "conductivity_by_axis_W_per_m_K": {"a": 5.6, "b": 34, "c": 7.6}, "principal_conductivities_W_per_m_K": [5.3, 7.6, 34], "isotopically_pure_conductivity_W_per_m_K": 16, "conductivity_in_100_nm_grains_W_per_m_K": 12, "conductivity_by_axis_within_one_100_nm_grain_W_per_m_K": {"a": 4.5, "b": 28, "c": 5.2}, "frequency_below_which_heat_is_carried_in_100_nm_grains_cm-1": {"50%": 164, "90%": 264}, "percent_of_heat_by_the_lowest_three_branches_in_100_nm_grains": 78, "lattice_thermal_diffusivity_mm2_per_s": 4.6, "isochoric_heat_capacity_MJ_per_m3_K": 3.36, "heat_carriers": {"median_free_path_nm": 17, "median_speed_km_per_s": 4.5, "median_lifetime_ps": 3.4, "percent_of_heat_capacity_that_carries_half_the_heat": 3.4}, "heat_carriers_along_the_best_direction": {"median_speed_km_per_s": 5.0, "median_lifetime_ps": 2.9, "percent_of_heat_capacity_that_carries_half_the_heat": 2.8}, "heat_carriers_along_the_worst_direction": {"median_speed_km_per_s": 2.2, "median_lifetime_ps": 4.8, "percent_of_heat_capacity_that_carries_half_the_heat": 1.1}, "frequency_below_which_heat_is_carried_cm-1": {"50%": 143, "90%": 252}, "percent_of_heat_by_frequency_cm-1": {"0 to 50": 11, "50 to 100": 20, "100 to 150": 21, "150 to 200": 20, "200 to 250": 16, "250 to 300": 4, "300 to 350": 2, "over 350": 5}, "percent_of_heat_by_branch": {"1": 16, "2": 31, "3": 35, "4": 10, "5": 2, "6": 1, "7 to 12": 5}, "modes_that_carry_the_most_heat": [{"branch": 3, "at": "q = (1/9, 1/21, 0)", "equivalent_wavevectors": 4, "frequency_cm-1": 61, "speed_km_per_s": 8.3, "lifetime_ps": 24, "percent_of_heat": 2.2}, {"branch": 2, "at": "q = (1/9, 0, 0)", "equivalent_wavevectors": 2, "frequency_cm-1": 22, "speed_km_per_s": 4.7, "lifetime_ps": 110, "percent_of_heat": 2.1}, {"branch": 3, "at": "q = (0, 1/21, 0)", "equivalent_wavevectors": 2, "frequency_cm-1": 54, "speed_km_per_s": 9.2, "lifetime_ps": 26, "percent_of_heat": 1.5}, {"branch": 1, "at": "q = (1/9, 0, 0)", "equivalent_wavevectors": 2, "frequency_cm-1": 21, "speed_km_per_s": 3.2, "lifetime_ps": 150, "percent_of_heat": 1.3}, {"branch": 2, "at": "q = (0, 1/21, 1/9)", "equivalent_wavevectors": 4, "frequency_cm-1": 46, "speed_km_per_s": 4.7, "lifetime_ps": 30, "percent_of_heat": 0.9}, {"branch": 3, "at": "q = (1/9, 2/21, 0)", "equivalent_wavevectors": 4, "frequency_cm-1": 111, "speed_km_per_s": 8.6, "lifetime_ps": 9.3, "percent_of_heat": 0.7}, {"branch": 3, "at": "q = (1/9, 1/21, −1/9)", "equivalent_wavevectors": 4, "frequency_cm-1": 60, "speed_km_per_s": 8.0, "lifetime_ps": 6.8, "percent_of_heat": 0.6}, {"branch": 2, "at": "q = (1/9, 1/21, −1/9)", "equivalent_wavevectors": 4, "frequency_cm-1": 41, "speed_km_per_s": 4.3, "lifetime_ps": 22, "percent_of_heat": 0.6}], "heat_capacity_weighted_anharmonic_linewidth_percent_of_frequency": 3.7, "that_linewidth_without_four_phonon_scattering_percent": 2.2, "cubic_forces_at_classical_thermal_displacements_percent_of_harmonic": 17, "four_phonon_percent_of_heat_carrying_phonons_scattering": 17, "tunnelling_percent_of_conductivity": 2}, "ground_state": {"method": "r²SCAN", "program": "dft", "energy_above_hull_meV_per_atom": 26, "magnetic_order": "none"}, "notes_on_the_results": {"notes": ["The direction of the lowest principal value lies 7° from the normal to b and c.", "The conductivity would be 29% higher without four-phonon scattering, and 3% lower in the relaxation-time approximation.", "Our own correction for the longest sound waves, which phono3py's mesh samples poorly, gives 6% of the conductivity.", "By the fitted force constants, the lowest optical mode at Γ is 151 cm⁻¹, moving the atoms mostly along a, with 100% of its kinetic energy on O; and the lowest mode of the waves that double the cell, at q = (0, 0, 1/2), is 78 cm⁻¹, moving the atoms mostly along a, with 56% of its kinetic energy on O and 37% on Cu. A mode can be low because its atoms are heavy, so these shares needn't show which atom is held most loosely.", "A separate calculation of its harmonic spectrum, by frozen waves, found no imaginary mode at its own wavevectors.", "The remaining notes are on the crystal's structure and ground state.", "The crystal lies 26 meV per atom above another structure of this formula, one from OQMD in space group P2_1/c."]}, "run_times": {"this_property": ["Drawing of randomly displaced supercells: 2 s on 4 vCPUs (AMD EPYC).", "r²SCAN single point, 192 runs: from 6 s (16 atoms, 36 k-points) to 20 s (28 atoms, 36 k-points) on 4 vCPUs (AMD EPYC), summing to 40 min.", "r²SCAN single point, 4 runs (32 atoms): from 9 s (48 k-points) to 16 s (60 k-points) on 16 vCPUs (AMD EPYC), summing to 48 s.", "r²SCAN DFPT permittivity and Born charges with their ground state (4 atoms, 675 k-points, further k-points of its own for the field's response): 11 s on 16 vCPUs (AMD EPYC).", "phono3py and FourPhonon, phonon Boltzmann transport with three-phonon scattering and randomly sampled four-phonon processes, after a fit of force constants to given forces (4 atoms, 3,402 three-phonon q-points): 8.9 min on 16 vCPUs (AMD EPYC).", "Together these used 5.3 vCPU-hours."]}}